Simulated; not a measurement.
{"formula": "Pd2Ag8Au", "space_group": "C2/m", "property": "relaxed structure and formation energy", "method": {"name": "r²SCAN", "program": "dft", "known_error": "On alloys and other crystals with few anions or none in our tests, it missed measured formation enthalpies by 0.05 eV per atom and volumes by 1.5% on average. Its competing phases and elements may have used any of our builds. Put on one zero, their energies agreed within 0.13 meV per atom in nine of ten, but about one magnetic run in fifty ended in another state."}, "notes": ["A learned potential took the relaxation's first steps, and DFT finished it. No distortion of lower symmetry was looked for, except any that an order of spins or orbitals brings, so the crystal may be unstable against one.", "The values with spin–orbit coupling rest on a further run, with no atom moved. All the others leave it out.", "The hull is built from a list of measured and predicted phases of these elements, in the same method. Most of those were relaxed by a learned potential and then loosely by DFT, which in a few left the potential's cell as it was.", "In our tests the cohesive energies of 22 transition metals missed by 0.4 eV per atom on average, and a compound carries its elements' errors in proportion.", "The states at the Fermi level are averaged over about 0.1 eV.", "A label such as Ag1 counts that element's sites, in the structure's order.", "The formation energy is relative to fcc Pd (ferromagnetic in r²SCAN, unlike the real metal; the moments lower that metal by about 10 meV per Pd atom), fcc Ag and fcc Au.", "Our list of phases has no other structure of this formula, so none was compared."], "structure": {"cell": {"a": 14.638, "b": 4.083, "c": 6.408, "beta": 105.15}, "sites": [["Pd", "4i", 0.2727, 0, 0.364], ["Ag", "4i", 0.094, 0, 0.458], ["Ag", "4i", 0.1829, 0, 0.9102], ["Ag", "4i", 0.3609, 0, 0.8112], ["Ag", "4i", 0.4535, 0, 0.2728], ["Au", "2a", 0, 0, 0]], "relaxed_in": "r²SCAN", "before_relaxation": {"source": "a calculated one from the Alexandria database", "space_group": "C2/m", "cell": {"a": 14.875, "b": 4.111, "c": 6.475, "beta": 105.07}, "sites": [["Pd", "4i", 0.2726, 0, 0.3649], ["Ag", "4i", 0.0939, 0, 0.4573], ["Ag", "4i", 0.1829, 0, 0.91], ["Ag", "4i", 0.3611, 0, 0.8121], ["Ag", "4i", 0.4533, 0, 0.273], ["Au", "2a", 0, 0, 0]]}}, "values": {"formation_energy_eV_per_atom": -0.065, "energy_above_hull_meV_per_atom": 11, "cohesive_energy_eV_per_atom": 3.21, "band_gap_eV": 0.0, "states_at_fermi_level_per_eV_per_atom": 0.28, "unenhanced_sommerfeld_coefficient_mJ_per_K2_per_mol_of_atoms": 0.65, "density_g_per_cm3": 11.43, "volume_Å3_per_atom": 16.8, "magnetic_order": "none", "formation_energy_with_spin_orbit_eV_per_atom": -0.064, "band_gap_with_spin_orbit_eV": 0.0, "states_at_fermi_level_with_spin_orbit_per_eV_per_atom": 0.28, "dimensions_of_bonding": 3, "is_polar": false, "nearest_neighbours_Å": {"Pd–Ag": 2.82, "Ag–Ag": 2.84, "Ag–Au": 2.88}, "neighbours": {"Pd": "10 Ag at 2.82 to 2.88 Å and 2 Pd at 2.87 Å [cuboctahedron]", "Ag1": "3 Pd (1 at 2.83 and 2 at 2.85 Å), 8 Ag at 2.85 to 2.94 Å and 1 Au at 2.90 Å [cuboctahedron]", "Ag2": "8 Ag at 2.84 to 2.89 Å, 3 Pd (1 at 2.86 and 2 at 2.88 Å) and 1 Au at 2.88 Å [cuboctahedron]", "Ag3": "3 Pd (1 at 2.82 and 2 at 2.85 Å), 7 Ag at 2.84 to 2.91 Å and 2 Au at 2.91 Å [cuboctahedron]", "Ag4": "1 Pd at 2.85 Å, 9 Ag at 2.87 to 2.92 Å and 2 Au at 2.88 Å [cuboctahedron]", "Au": "12 Ag (6 at 2.88, 2 at 2.90 and 4 at 2.91 Å) [cuboctahedron]"}, "lowest_mixture_of_other_formulas": [{"formula": "PdAg3", "space_group": "P4/mmm", "share_of_atoms": 0.364, "formation_energy_eV_per_atom": -0.075, "structure_is_by_analogy": true}, {"formula": "PdAg6Au", "space_group": "P4/mmm", "share_of_atoms": 0.364, "formation_energy_eV_per_atom": -0.07, "structure_is_from": "Alexandria"}, {"formula": "PdAg4Au", "space_group": "C2/m", "share_of_atoms": 0.273, "formation_energy_eV_per_atom": -0.086, "structure_is_from": "Alexandria"}], "energy_above_that_mixture_meV_per_atom": 11}, "notes_on_the_results": {"notes": ["The relaxed crystal is itself among the listed phases, one from Alexandria.", "No lower state came from starting with parallel or opposed spins."]}, "run_times": {"relaxation_and_ground_state": ["The learned potential PET-MAD, first guess at the structure, which DFT may not use (11 atoms): 15 s on 4 vCPUs (Intel Xeon).", "r²SCAN single point, 4 runs (11 atoms): from 15 s (200 k-points, light settings) to 17 s (240 k-points, light settings) on 4 vCPUs (AMD EPYC), summing to 63 s.", "r²SCAN single point, 9 runs: from 10 s (11 atoms, 200 k-points, spin-polarised, light settings) to 44 s (22 atoms, 120 k-points, spin-polarised, light settings) on 16 vCPUs (AMD EPYC), summing to 2.9 min.", "r²SCAN relaxation (11 atoms, 225 k-points, 5 steps): 13 s on 16 vCPUs (AMD EPYC).", "r²SCAN single point with band energies (11 atoms, 240 k-points, bands at 366 k-points): 19 s on 16 vCPUs (AMD EPYC).", "r²SCAN single point with density of states (11 atoms, 135 k-points, 1,080-point k-mesh for the density of states): 11 s on 16 vCPUs (AMD EPYC).", "r²SCAN+SOC single point with density of states (11 atoms, 135 k-points, 1,080-point k-mesh for the density of states): 56 s on 16 vCPUs (AMD EPYC).", "Together these used 78 vCPU-minutes."]}}